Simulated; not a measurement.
{"formula": "Na2InVF8", "space_group": "Cmmm", "property": "effective masses", "method": {"name": "r²SCAN+U without spin–orbit coupling or phonons, as the bare bands' conductivity masses, averaged over each edge's carriers at 300 K", "program": "The DFT code and BoltzTraP2 26.3.1"}, "notes": ["A carrier's mass is the harmonic mean over directions.", "The distance to the next band is the least at one k-point, among the states within 0.1 eV of the edge.", "A density-of-states mass is that of one band with both spins which would hold as many carriers.", "Spin–orbit coupling on its heavy atoms can change the masses markedly.", "The moments are held in their order, which a real crystal may have lost at 300 K. Another order, even of nearly the same energy, can halve or double a heavy mass.", "Values are capped at 50 mₑ. A heavier mass is only rough, and the interpolation's noise can make it far too light.", "These masses can depend strongly on the U, and with the same U two codes differed by a quarter in one of our tests. Real carriers in such a crystal may hop as small polarons, which are left out.", "Coordinates of k are in the reciprocal axes of the conventional cell.", "The remaining notes are on the crystal's structure and ground state.", "In our tests on five chlorides and bromides, the gap in r²SCAN with a U was up to 1.5 eV too narrow. We have tested no fluoride, whose gap may be several eV too narrow.", "r²SCAN+U can choose the wrong magnetic order, or give one to a crystal that really has none."], "caution": "Some of these results are doubtful; see the notes after them.", "values": {"electron_mass_mₑ": "over 50", "electron_masses_by_direction_mₑ": {"along a": "over 50", "along b": "over 50", "along c": "over 50"}, "electron_density_of_states_mass_mₑ": 28, "effective_density_of_conduction_states_at_300_K_per_cm3": 3.8e+21, "conduction_bottom_at": "zone-boundary point k = (0.5, 0.5, 0)", "distance_to_the_next_conduction_band_of_its_spin_eV": 1.03, "distance_to_the_conduction_bottom_of_the_other_spin_eV": 0.91, "hole_mass_mₑ": 48, "hole_masses_by_direction_mₑ": {"along a": 29, "along b": 45, "along c": "over 50"}, "hole_density_of_states_mass_mₑ": 14, "effective_density_of_valence_states_at_300_K_per_cm3": 1.3e+21, "valence_top_at": "Γ", "distance_to_the_next_valence_band_of_its_spin_eV": 0.56, "distance_to_the_valence_top_of_the_other_spin_eV": "over 3"}, "structure": {"cell": {"a": 6.945, "b": 7.16, "c": 6.524}, "sites": [["Na", "4k", 0, 0, 0.2575], ["In", "2b", 0.5, 0, 0], ["V", "2c", 0.5, 0, 0.5], ["F", "4g", 0.2104, 0, 0], ["F", "4h", 0.2292, 0, 0.5], ["F", "8n", 0, 0.3214, 0.2642]], "relaxed_in": "r²SCAN+U (U = 1 eV on V)", "starting_structure": "a calculated one from the Alexandria database"}, "ground_state": {"method": "r²SCAN+U", "program": "dft", "energy_above_hull_meV_per_atom": 20, "magnetic_order": "ferromagnetic", "kind_of_order_is_decided_in_this_method": false}, "notes_on_the_results": {"notes": ["Electrons, whose edge lies at the zone-boundary point k = (0.5, 0.5, 0): 90 mₑ along a, 990 along b and 7400 along c, with a harmonic mean of 250. Their density-of-states mass, that of one band with both spins which would hold as many carriers as all their valleys do, is 28.3 mₑ. At the edge's own wavevector, the next band of its spin lies 1.93 eV higher. Among the states within 0.1 eV of the edge, that vertical distance falls to about 1.03 eV. The other spin's edge lies about 0.91 eV higher.", "Holes, whose edge lies at Γ: 29.3 mₑ along a, 44.6 along b and 170 along c, with a harmonic mean of 48.0. Their density-of-states mass, that of one band with both spins which would hold as many carriers as all their valleys do, is 13.8 mₑ. At the edge's own wavevector, the next band of its spin lies 0.73 eV lower. Among the states within 0.1 eV of the edge, that vertical distance falls to about 0.56 eV. The other spin's edge lies about 3.35 eV lower.", "The gap of these bands, 1.80 eV, is well under HSE06's, 3.66, but HSE06 can overstate the gaps of such compounds, so either may be the nearer.", "The remaining notes are on the crystal's structure and ground state.", "The magnetic order is undecided, since the lowest states are too close to rank with confidence."], "on_the_method": {"known_error": "We have no test on magnets or on bands as narrow as its electrons' and holes', whose masses depend strongly on the functional and the U, and whose real carriers often hop as small polarons."}}, "run_times": {"this_property": ["r²SCAN+U single point with band energies, 4 runs (12 atoms, 256 k-points, spin-polarised): from 12 s (bands at 75 k-points) to 32 s (bands at 320 k-points) on 16 vCPUs (Intel Xeon), summing to 79 s.", "BoltzTraP2, band interpolation and Boltzmann transport (12 atoms, 2 bands, 75 irreducible k-points): 4 s on 4 vCPUs (AMD EPYC).", "Together these used 21 vCPU-minutes."]}}